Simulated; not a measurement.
{"subject": "InP with Mg on 3.7% of the In sites (7.3×10²⁰ cm⁻³)", "series": ["Dopants on 3.7% of the In sites of InP (7.3×10²⁰ cm⁻³)", "Mg on In in InP"], "host": {"name": "InP", "space_group": "F-43m", "conventional_vectors_ang": {"a": [5.886, 0.0, 0.0], "b": [0.0, 5.886, 0.0], "c": [0.0, 0.0, 5.886]}, "about": "Its lattice was relaxed beforehand in our DFT code, with r²SCAN+rVV10.", "conduction_edge_at": "Γ", "valence_edge_at": "Γ"}, "cell": {"about": "One neutral dopant in a periodic cell with the undoped lattice, so the dopants form an ordered array, all of them substitutional, with no pairs, clusters or compensating defects. It doesn't show whether so much can be dissolved, or how much of it would be active in a real sample. In particular, one neutral dopant can't form a negative DX centre by taking another's electron.", "formula": "In26P27Mg", "nearest_dopants_apart_ang": 12.5, "vectors_ang": [[0.0, 8.829, 8.829], [8.829, 0.0, 8.829], [8.829, 8.829, 0.0]]}, "structure": {"method": "r²SCAN in VASP 6.6.1 (our patched build), on a k-mesh of 3×3×3, through Γ, with our own optimiser. PBEsol first relaxed 6 starts with no symmetry in a cell of 64 atoms: the dopant on its site, with its neighbours moved out or in, with a bond broken in either of two ways, and shaken. r²SCAN then relaxed the lowest few there, each with the symmetry that it nearly had, and the best once more with no symmetry and a bond stretched. The lowest, and up to three others that might be lower at this concentration, were then relaxed in this cell. A form with less symmetry is taken only if it's lower by about 0.03 eV. In r²SCAN, a dopant whose valence differs from the replaced atom's began with a moment, and unless one is given lost it, or was lower without it. A hybrid's own relaxation, which wasn't run, might trap a carrier that this leaves free.", "site": "In site, beside 4 P", "point_group": "-43m", "keeps_the_site's_symmetry": true, "dopant's_move_ang": 0.0, "bonds_ang": ["P 2.513", "P 2.513", "P 2.513", "P 2.513"], "the_replaced_atom's_bonds_ang": ["P 2.549", "P 2.549", "P 2.549", "P 2.549"], "atoms_near_the_dopant_ang": ["Mg 0.000 0.000 0.000", "P 1.451 -1.451 -1.451", "P -1.451 1.451 -1.451", "P -1.451 -1.451 1.451", "P 1.451 1.451 1.451", "In 2.926 2.926 0.026", "In -2.926 -2.926 0.026", "In 2.926 0.026 2.926", "In -0.026 -2.926 2.926", "In -2.926 0.026 -2.926", "In -0.026 2.926 -2.926", "In 0.026 2.926 2.926", "In -2.926 -0.026 2.926", "In -2.926 2.926 -0.026", "In 0.026 -2.926 -2.926", "In 2.926 -0.026 -2.926", "In 2.926 -2.926 -0.026"]}, "lattice_strain": {"method": "r²SCAN in VASP 6.6.1 (our patched build): the doped cell's stress, less the undoped cell's and corrected for the plane waves' cutoff and the forces left on its atoms, over the host's stiffness. This is the strain that would free the cell, to first order, averaged over the dopant's orientations. It includes the free carriers' own effect. The bands below are at the undoped lattice, and the gap's further change is the undoped host's under this strain, in r²SCAN.", "known_error": "Against measured lattices, for 17 dopants in Si, Ge, diamond, GaAs, GaSb and two oxides, the median error in the strain over the dopants' density was 0.25 Å³, or 9%, with every sign right, which passed our check. In those oxides, Nb's in SrTiO₃ was 1% too large, and Sn's in In₂O₃ 37% too small. It has no layered host.", "mean_linear_strain_percent": -0.089, "linear_strain_over_the_dopants'_density_ang3": -1.23, "gap's_further_change_eV": 0.016}, "bands": {"method": "Each method is a self-consistent run in VASP 6.6.1 (our patched build) on the structure above, with a Gaussian smearing of 0.08 eV and no spin–orbit coupling. Our own script unfolds its orbitals by projecting them on the host's Bloch states. A doped cell's band edge is where most of the weight of the host's edge state has gone, so the dopant's own states may lie in the gap beyond it. Where the dopant splits degenerate states, an edge or valley is the mean of those that fold onto one k-point of the cell. Changes are from the same cell with no dopant, and an edge's own shift is against the mean potential at the cores of the host's atoms beyond the dopant's neighbours. A share on an atom is that of the weight within all the atoms' spheres. Carriers count as free where over half of their orbital (or 35%, if that gives a whole number of them) lies on the host's few states nearest the edge, or nearly all on its nearest dozen, and the edge itself holds some. Two filled orbitals that share one such state evenly count as one. The plane waves reach 330 eV, with the PAW files In_d_GW, Mg_GW and P_GW. The undoped host's Fermi surface for that many carriers comes from fine k-meshes of its primitive cell, in the same method, at 0 K, and gives the rigid bands' values. The unfolded band's shift and slope at 4 pairs of k-points then give the values with the dopant, and those with the same carriers in a uniform background in its place. Those points lie away from the array's Bragg planes, on HSE06's surface for the nearest of 0.5, 1, 2 or 3 carriers in the cell. An ordered array also slows an orbital just by mixing in the host's states that it folds nearby, as a random alloy wouldn't. So the slope is divided by that which the same mixture of up to 14 of the nearest would have in the rigid bands. The Fermi level and the edges keep the array's repulsion between those states, except among nearly level ones, whose mean is taken. The optical mass is ne²/ε₀ωp², with ωp unscreened, so a measured plasma edge lies lower by about √ε∞. It has no enhancement by phonons. None of these functionals has the carriers' dynamical screening, which narrows a real doped crystal's gap, and only the hybrid has part of their exchange. The absorption edge is the lowest vertical transition that the carriers don't block, whether or not it's allowed, with no excitons or band tails. The band that holds no carriers is taken to shift as its edge does. The array folds host states near the valence edge onto each other, and the dopant's self-consistent potential mixes them. The scattering potential is the root-mean-square matrix element between those that first become nearly level, about 0.28 eV from the edge and 0.62 Å⁻¹ apart, times the cell's volume. Where a second band is nearly level at the same wavevector, the mean includes the element with it too, which may be zero by symmetry. In the Born approximation the rate of scattering between them goes as its square. It isn't a mobility, and says nothing of scattering between other states. It's left out where the dopant mixes them strongly with further levels.", "known_error": "The masses missed our check against measured plasma energies: for 10 pairs of host and dopant, HSE06's median error was 32%, and the meta-GGAs' 19 to 34%. In HSE06, Mo in In₂O₃ got no mass, and counts as a miss. P in Ge was within 1%, Sn in In₂O₃ about 10% too light, C in GaAs 45% too heavy, and Nb in SrTiO₃ 65% too light. Two labs' masses for Al in ZnO themselves differ by a factor of 1.8. The rise of the absorption edge, or of the Fermi level over the valence edge, missed our check: for 10 donors in oxides and GaN, HSE06's was always above the measured one, by a median of 0.24 eV, or 82%, and the meta-GGAs' by 0.23 to 0.29 eV. It had the right order in 39 of the 41 pairs of one lab's samples that differ by over 0.05 eV. The gap's narrowing by carriers missed our check: for Si in β-Ga₂O₃ and Zn in GaAs, HSE06 gave only about 12% of that inferred from measurements, and the meta-GGAs about 5%. In our tests on F in ZnO and Al in Si, a cutoff of 620 eV with finer grids moved the meta-GGAs' change of gap, Fermi level and mass by at most 1%. For Al in 54 atoms of Si, a finer k-mesh moved HSE06's by 3%, 1% and under 1%. The array's shape matters. For 147 dopants in two shapes of cell, scaled to one concentration, r²SCAN's change of gap differed by a median of 0.012 eV (28% of it), and for one in ten by over 0.04 eV, or more than its own size. Between two shapes of cell, for 120 donors and acceptors in r²SCAN, the dopant's effect on the Fermi level differed by a median of 0.006 eV (2% of its depth), and for one in ten by over 0.04 eV (9%). Its effect on the mass differed by under 4% of the mass for nine in ten. ", "HSE06, a screened hybrid": {"k_mesh": "2×2×2, through Γ", "spin": "It was run without spin.", "outcome": "Each dopant gives 1 free hole to the host's valence band, or 7.3×10²⁰ cm⁻³.", "undoped_gap_eV": 1.401, "gap_change_eV": 0.021, "conduction_edge": {"shift_eV": 0.084, "weight_kept_percent": 97, "on_the_dopant_percent": 0.2}, "valence_edge": {"shift_eV": 0.063, "weight_kept_percent": 99, "on_the_dopant_percent": 0.3}, "free_holes": {"with_the_dopant": {"fermi_level_below_the_valence_edge_eV": 0.201, "fermi_level_below_the_conduction_edge_eV": 1.624, "absorption_edge's_rise_eV": 0.384, "optical_mass_in_electron_masses": 0.506, "unscreened_plasma_energy_eV": 1.41}, "undoped_in_a_uniform_background": {"gap_change_eV": -0.012, "fermi_level_below_the_valence_edge_eV": 0.211, "absorption_edge's_rise_eV": 0.36, "optical_mass_in_electron_masses": 0.488, "unscreened_plasma_energy_eV": 1.43}, "undoped_with_rigid_bands": {"fermi_level_below_the_valence_edge_eV": 0.204, "absorption_edge's_rise_eV": 0.365, "optical_mass_in_electron_masses": 0.492, "unscreened_plasma_energy_eV": 1.43, "states_at_the_fermi_level_per_eV_cm3": 5.5e+21}}, "band_at_the_fermi_surface": {"slope_over_the_undoped_band's": 0.97, "at_each_pair_of_k_points": [0.98, 0.97, 0.97, 0.97], "with_only_the_seven_nearest_put_down_to_the_array": 0.97, "with_the_array's_own_slowing": 0.97, "weight_kept_percent": 98, "on_the_dopant_percent": 0.4, "on_the_replaced_atom_when_undoped_percent": 1.0}, "scattering_potential_for_holes_eV_ang3": 7.0}, "r²SCAN, a meta-GGA": {"k_mesh": "6×6×6, through Γ", "spin": "It was run without spin.", "outcome": "Each dopant gives 1 free hole to the host's valence band, or 7.3×10²⁰ cm⁻³.", "gap_change_eV": 0.047, "conduction_edge": {"shift_eV": 0.084, "weight_kept_percent": 97, "on_the_dopant_percent": 0.2}, "valence_edge": {"shift_eV": 0.038, "weight_kept_percent": 99, "on_the_dopant_percent": 0.3}, "free_holes": {"with_the_dopant": {"fermi_level_below_the_valence_edge_eV": 0.185, "fermi_level_below_the_conduction_edge_eV": 1.308, "absorption_edge's_rise_eV": 0.39, "optical_mass_in_electron_masses": 0.531, "unscreened_plasma_energy_eV": 1.37}, "undoped_in_a_uniform_background": {"gap_change_eV": 0.014, "fermi_level_below_the_valence_edge_eV": 0.195, "absorption_edge's_rise_eV": 0.367, "optical_mass_in_electron_masses": 0.511, "unscreened_plasma_energy_eV": 1.4}, "undoped_with_rigid_bands": {"fermi_level_below_the_valence_edge_eV": 0.196, "absorption_edge's_rise_eV": 0.354, "optical_mass_in_electron_masses": 0.508, "unscreened_plasma_energy_eV": 1.4, "states_at_the_fermi_level_per_eV_cm3": 5.7e+21}, "rigid_bands'_change_with_spin_orbit_coupling": {"fermi_level's_depth_eV": 0.027, "optical_mass_percent": 8}}, "band_at_the_fermi_surface": {"slope_over_the_undoped_band's": 0.96, "at_each_pair_of_k_points": [0.95, 0.96, 0.96, 0.96], "with_only_the_seven_nearest_put_down_to_the_array": 0.95, "with_the_array's_own_slowing": 0.95, "weight_kept_percent": 98, "on_the_dopant_percent": 0.4, "on_the_replaced_atom_when_undoped_percent": 1.0}, "scattering_potential_for_holes_eV_ang3": 7.0}, "TASK, a meta-GGA made for band gaps": {"k_mesh": "6×6×6, through Γ", "spin": "It was run without spin.", "outcome": "Each dopant gives 1 free hole to the host's valence band, or 7.3×10²⁰ cm⁻³.", "gap_change_eV": 0.044, "conduction_edge": {"shift_eV": 0.082, "weight_kept_percent": 95, "on_the_dopant_percent": 0.1}, "valence_edge": {"shift_eV": 0.039, "weight_kept_percent": 99, "on_the_dopant_percent": 0.3}, "free_holes": {"with_the_dopant": {"fermi_level_below_the_valence_edge_eV": 0.193, "fermi_level_below_the_conduction_edge_eV": 2.051, "absorption_edge's_rise_eV": 0.383, "optical_mass_in_electron_masses": 0.517, "unscreened_plasma_energy_eV": 1.39}, "undoped_in_a_uniform_background": {"gap_change_eV": 0.017, "fermi_level_below_the_valence_edge_eV": 0.204, "absorption_edge's_rise_eV": 0.368, "optical_mass_in_electron_masses": 0.495, "unscreened_plasma_energy_eV": 1.42}, "undoped_with_rigid_bands": {"fermi_level_below_the_valence_edge_eV": 0.205, "absorption_edge's_rise_eV": 0.351, "optical_mass_in_electron_masses": 0.492, "unscreened_plasma_energy_eV": 1.43, "states_at_the_fermi_level_per_eV_cm3": 5.5e+21}}, "band_at_the_fermi_surface": {"slope_over_the_undoped_band's": 0.95, "at_each_pair_of_k_points": [0.95, 0.95, 0.95, 0.95], "with_only_the_seven_nearest_put_down_to_the_array": 0.95, "with_the_array's_own_slowing": 0.95, "weight_kept_percent": 98, "on_the_dopant_percent": 0.4, "on_the_replaced_atom_when_undoped_percent": 0.9}, "scattering_potential_for_holes_eV_ang3": 6.0}, "LAK, a meta-GGA made for gaps and bonding": {"k_mesh": "6×6×6, through Γ", "spin": "It was run without spin.", "outcome": "Each dopant gives 1 free hole to the host's valence band, or 7.3×10²⁰ cm⁻³.", "gap_change_eV": 0.039, "conduction_edge": {"shift_eV": 0.08, "weight_kept_percent": 97, "on_the_dopant_percent": 0.1}, "valence_edge": {"shift_eV": 0.041, "weight_kept_percent": 98, "on_the_dopant_percent": 0.3}, "free_holes": {"with_the_dopant": {"fermi_level_below_the_valence_edge_eV": 0.175, "fermi_level_below_the_conduction_edge_eV": 1.813, "absorption_edge's_rise_eV": 0.356, "optical_mass_in_electron_masses": 0.571, "unscreened_plasma_energy_eV": 1.33}, "undoped_in_a_uniform_background": {"gap_change_eV": 0.011, "fermi_level_below_the_valence_edge_eV": 0.184, "absorption_edge's_rise_eV": 0.337, "optical_mass_in_electron_masses": 0.549, "unscreened_plasma_energy_eV": 1.35}, "undoped_with_rigid_bands": {"fermi_level_below_the_valence_edge_eV": 0.185, "absorption_edge's_rise_eV": 0.327, "optical_mass_in_electron_masses": 0.546, "unscreened_plasma_energy_eV": 1.35, "states_at_the_fermi_level_per_eV_cm3": 6e+21}}, "band_at_the_fermi_surface": {"slope_over_the_undoped_band's": 0.96, "at_each_pair_of_k_points": [0.95, 0.96, 0.96, 0.96], "with_only_the_seven_nearest_put_down_to_the_array": 0.95, "with_the_array's_own_slowing": 0.95, "weight_kept_percent": 98, "on_the_dopant_percent": 0.4, "on_the_replaced_atom_when_undoped_percent": 1.0}, "scattering_potential_for_holes_eV_ang3": 7.0}, "agreement": "The methods agree on the number of free carriers. At the undoped lattice the gap widens in HSE06, r²SCAN, TASK and LAK. Against the rigid bands', the optical mass changes by no more than 8% in HSE06, r²SCAN, TASK and LAK."}, "repeat_in_a_second_code": {"method": "This case was drawn to be run in PBEsol in both VASP and Quantum ESPRESSO 7.5 (PseudoDojo's norm-conserving potentials, at 90 Ry), on the same structure and k-points. That tests the programs and potentials, and not the functional or our unfolding, since both take VASP's weights. Nor are these strains predictions, as the atoms aren't at rest in PBEsol.", "gap_change_eV": {"VASP": 0.05, "Quantum ESPRESSO": 0.049, "difference_percent": -2}, "valence_band's_slope_over_the_undoped_one's": {"VASP": 0.955, "Quantum ESPRESSO": 0.955, "difference_percent": 0}, "scattering_potential_for_holes_eV_ang3": {"VASP": 7, "Quantum ESPRESSO": 8, "difference_percent": 14}, "linear_strain_over_the_dopants'_density_ang3": {"VASP": -1.04, "Quantum ESPRESSO": -0.99, "difference_percent": 5}}, "run_times": ["PBEsol bands of the doped cell in Quantum ESPRESSO (54 atoms): 2,154 s on 32 vCPUs (Intel Xeon).", "PBEsol bands of the undoped cell in Quantum ESPRESSO (54 atoms): 1,470 s on 32 vCPUs (Intel Xeon)."]}